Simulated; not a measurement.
{"title": "Ligand exchange on a hydrogen-ended face, on Ge(100)-(2×1), with one H on each dimer atom: HfCl₄ binds at Ge–H and loses Cl as HCl", "sort": "ligand exchange on a hydrogen-ended face", "process": "Steps of this sort occur in a precursor's half-cycle of atomic layer deposition. These molecules and this surface are one of many combinations that were calculated for comparison, and need not be a working process.", "equation": "Ge–H* + HfCl₄ → Ge–HfCl₃* + HCl", "notation": "A star marks what is bound to the surface.", "surface": "Ge(100)-(2×1), with one H on each dimer atom", "molecules": ["HfCl₄, hafnium tetrachloride", "HCl, hydrogen chloride"], "series": [{"series": "on several surfaces: HfCl₄ binds at X–H and loses Cl as HCl", "what_changes": "the surface", "here": "Ge(100)-(2×1), with one H on each dimer atom"}, {"series": "on Ge(100)-(2×1), with one H on each dimer atom: MCl₄ binds at Ge–H and loses Cl as HCl", "what_changes": "the central atom M", "here": "Hf"}, {"series": "on Ge(100)-(2×1), with one H on each dimer atom: HfL₄ binds at Ge–H and loses L as HL", "what_changes": "the ligand L", "here": "Cl"}], "method": {"slab": "The slab was cut from the bulk crystal, with 7 atomic layers and an H-capped back. The lowest 2 layers and their H are held. The cell has r²SCAN+rVV10's own lattice constants. For this record DFT relaxed all but the 32 held atoms of the slab's 80 (Ge₅₆H₂₄), in a periodic cell of 11.31 by 11.31 Å at 90° (1.28 nm²) that is 27.5 Å high.", "dft": "Plane-wave PAW DFT in our DFT code, with a cutoff of 510 eV (around which the plane waves fade out), a 2×2 mesh of k-points shifted from Γ by 0.5 and 0.5 of a step, Gaussian smearing of 0.01 eV and a dipole correction. Each gas is one molecule in a box, at the same cutoff. Structures were converged on r²SCAN+rVV10's own forces, to 0.03 eV/Å unless a doubt says otherwise, by our optimiser, in which a learned potential only chooses the next point. Each energy is then a single point with a search for lower electronic states, magnetic ones included. The values in HSE06-D3(BJ), rev-vdW-DF2, RPBE and ωB97M-V are such single points on r²SCAN+rVV10's structures, and not those methods' own minima or saddles. RPBE has no dispersion term, so can put a state that dispersion binds, as it does a large adsorbed molecule, far too high.", "search": "Paths were searched with the potential PET-MAD (PET-MAD-S 1.6, learned from r²SCAN without spin), with D3(BJ) added. From 2 choices of reacting atoms it relaxed 200 poses with the bonds half made, tried to climb from 12 of them to saddles, and drove the bonds from 20 other starts, and found 30 paths, repeats included. A second learned potential made 125 further searches for saddles and relaxed 200 poses of the adsorbed gas. 3 of the lowest paths were then tried in DFT. The record gives one that runs downhill from the gas if there is one, and otherwise the lowest, preferring those without side reactions. Each saddle has a negative curvature in DFT, and was followed down on both sides. A lower path, or another reaction altogether, may exist. Any barrier between the gas and the path's start wasn't searched for in DFT.", "zero_point_terms": "They are harmonic, from the vibrations of 11 atoms at and around the reacting bonds, with all the others held. Each is for r²SCAN+rVV10's own states, and needn't suit a method whose value is between others.", "warnings": "The optimiser's points go through the program's interface for dynamics, which can warn of a trajectory's energy whenever the search jumps to an unrelated structure. A real change of electronic state at a given structure shows against its single point, and is then listed as a doubt."}, "known_errors": ["This sort of step hasn't been checked against measurements. Where 17 of our saddles' energies from the gas were set against experiments, mostly for small molecules on silicon and metals, r²SCAN+rVV10 was off by 0.38 eV on average (70% of their mean size), and too low in 16. On the same structures the error was 0.30 eV (55%) in rev-vdW-DF2, 0.28 eV (51%) in RPBE.", "In 97 random steps of this kind, searched with one potential, a second search with twice the tries found a path more than 0.1 eV lower, or one with no barrier, in 16, where barriers averaged 0.9 eV. Three slower ones hadn't ended, and neither search can find a mechanism that wasn't among its routes.", "On our structures, mostly of non-metals, VASP's single points repeated 133 of r²SCAN+rVV10's barriers to 0.008 eV on average (1% of their mean size), and 159 reaction energies to 0.012 eV (1%). A finer k-mesh moved such values by under 0.01 eV on average (under 1%), and by 0.17 eV at most.", "Energies are electronic ones, extrapolated to no smearing, with no zero-point, thermal or entropy terms and no spin–orbit coupling. They hold for this slab and coverage, and the slab's size wasn't varied for this case."], "reacting_bonds": {"site_and_mechanism": "at a GeH bonded to three Ge, with that group's own hydrogen", "bonds_to_form": ["H74–Cl82", "Hf81–Ge50"], "bonds_to_break": ["Ge50–H74"], "bonds_free_to_break_or_stay": ["Hf81–Cl82"]}, "outcome": "One saddle was found on the path. The path's largest rise is from the path's start to the products apart.", "values": [{"quantity": "barrier", "definition": "The energy of the saddle less that of the path's start.", "eV": {"r²SCAN+rVV10": 1.49, "HSE06-D3(BJ)": 1.47, "rev-vdW-DF2": 1.4, "RPBE": 1.41, "ωB97M-V": 1.71}, "agreement": "The slab's 4 methods with dispersion span 0.31 eV, or 21% of r²SCAN+rVV10's value.", "zero_point_term_to_add_eV": {"r²SCAN+rVV10": -0.07}}, {"quantity": "saddle's energy from the gas", "definition": "The energy of the saddle less that of the reactants apart. It's negative where the saddle lies below the gas's level.", "eV": {"r²SCAN+rVV10": 0.93, "HSE06-D3(BJ)": 0.68, "rev-vdW-DF2": 0.94, "RPBE": 1.92, "ωB97M-V": 1.04}, "agreement": "The slab's 4 methods with dispersion agree on the sign, and span 0.36 eV, or 39% of r²SCAN+rVV10's value. RPBE, without dispersion, has the same sign as r²SCAN+rVV10.", "zero_point_term_to_add_eV": {"r²SCAN+rVV10": -0.06}}, {"quantity": "reverse barrier", "definition": "The energy of the saddle less that of the path's end.", "eV": {"r²SCAN+rVV10": 0.21, "HSE06-D3(BJ)": 0.24, "rev-vdW-DF2": 0.22, "RPBE": 0.24, "ωB97M-V": 0.32}, "agreement": "The slab's 4 methods with dispersion span 0.11 eV, or 52% of r²SCAN+rVV10's value.", "zero_point_term_to_add_eV": {"r²SCAN+rVV10": -0.08}}, {"quantity": "largest rise", "definition": "Each method's own largest rise from one state to a later one, between the reactants and the products, among the states that it calculated. In r²SCAN+rVV10 it's from the path's start to the products apart.", "eV": {"r²SCAN+rVV10": 1.71, "HSE06-D3(BJ)": 1.65, "rev-vdW-DF2": 1.54, "RPBE": 1.92, "ωB97M-V": 1.79}, "agreement": "The slab's 4 methods with dispersion span 0.25 eV, or 15% of r²SCAN+rVV10's value.", "zero_point_term_to_add_eV": {"r²SCAN+rVV10": -0.04}}, {"quantity": "adsorption energy", "definition": "The energy of the path's start less that of the reactants apart. It's negative where the gas binds, before it reacts. Only places near the reacting sites were searched.", "eV": {"r²SCAN+rVV10": -0.56, "HSE06-D3(BJ)": -0.79, "rev-vdW-DF2": -0.46, "RPBE": 0.52, "ωB97M-V": -0.67}, "agreement": "The slab's 4 methods with dispersion agree on the sign, and span 0.33 eV, or 59% of r²SCAN+rVV10's value. RPBE, without dispersion, has the opposite sign to r²SCAN+rVV10.", "zero_point_term_to_add_eV": {"r²SCAN+rVV10": 0.01}}, {"quantity": "reaction energy", "definition": "The energy of the products apart less that of the reactants apart. It's negative where the step releases energy. The surface after was relaxed from this path's end, and may not be in its lowest form.", "eV": {"r²SCAN+rVV10": 1.15, "HSE06-D3(BJ)": 0.86, "rev-vdW-DF2": 1.08, "RPBE": 1.51, "ωB97M-V": 1.12}, "agreement": "The slab's 4 methods with dispersion agree on the sign, and span 0.29 eV, or 25% of r²SCAN+rVV10's value. RPBE, without dispersion, has the same sign as r²SCAN+rVV10.", "zero_point_term_to_add_eV": {"r²SCAN+rVV10": -0.03}}, {"quantity": "reaction energy before anything leaves", "definition": "The energy of the path's end less that of the reactants apart.", "eV": {"r²SCAN+rVV10": 0.72, "HSE06-D3(BJ)": 0.44, "rev-vdW-DF2": 0.72, "RPBE": 1.68, "ωB97M-V": 0.72}, "agreement": "The slab's 4 methods with dispersion agree on the sign, and span 0.28 eV, or 39% of r²SCAN+rVV10's value. RPBE, without dispersion, has the same sign as r²SCAN+rVV10.", "zero_point_term_to_add_eV": {"r²SCAN+rVV10": 0.02}}, {"quantity": "desorption energy of what leaves", "definition": "The energy of the products apart less that of the path's end. It includes the surface's relaxation afterwards, and no barrier to it was searched for.", "eV": {"r²SCAN+rVV10": 0.43, "HSE06-D3(BJ)": 0.42, "rev-vdW-DF2": 0.36, "RPBE": -0.17, "ωB97M-V": 0.4}, "agreement": "The slab's 4 methods with dispersion agree on the sign, and span 0.07 eV, or 16% of r²SCAN+rVV10's value. RPBE, without dispersion, has the opposite sign to r²SCAN+rVV10.", "zero_point_term_to_add_eV": {"r²SCAN+rVV10": -0.05}}], "rate_constants": {"about": "log₁₀ of rates in s⁻¹ over one saddle at one site, by harmonic transition-state theory. Each takes its method's energies, and r²SCAN+rVV10's quantum vibrations of the atoms that the zero-point terms cover, with those under 50 cm⁻¹ raised to that. The spread is that of the methods with dispersion. It isn't the whole error, since tunnelling, other paths, anharmonic motion and the other atoms' entropy are left out. None is given where a barrier is too low for the theory, or from a molecule that the method binds by under 3kT. They haven't been checked against measurements, and aren't rates of growth or etching.", "tables": [{"of": "From the gas over the saddle. It's for a free site and an ideal gas at 1 Torr, and holds while adsorbed molecules mostly desorb again. None is given where they would mostly fill the site. The products lie above this saddle, so the whole step can be far slower.", "rates": [{"celsius": 100, "log10_per_second": {"r²SCAN+rVV10": -11.3, "HSE06-D3(BJ)": -7.9, "rev-vdW-DF2": -11.4, "RPBE": -24.7, "ωB97M-V": -12.8}, "spread_in_decades": 4.9}, {"celsius": 200, "log10_per_second": {"r²SCAN+rVV10": -8.6, "HSE06-D3(BJ)": -5.9, "rev-vdW-DF2": -8.6, "RPBE": -19.1, "ωB97M-V": -9.7}, "spread_in_decades": 3.8}, {"celsius": 300, "log10_per_second": {"r²SCAN+rVV10": -6.7, "HSE06-D3(BJ)": -4.6, "rev-vdW-DF2": -6.8, "RPBE": -15.5, "ωB97M-V": -7.7}, "spread_in_decades": 3.1}, {"celsius": 400, "log10_per_second": {"r²SCAN+rVV10": -5.4, "HSE06-D3(BJ)": -3.6, "rev-vdW-DF2": -5.5, "RPBE": -12.9, "ωB97M-V": -6.3}, "spread_in_decades": 2.7}]}, {"of": "From the path's start over the saddle. The molecule can desorb instead, so this doesn't rank gases by how readily they react. The products lie above this saddle, so the whole step can be far slower.", "rates": [{"celsius": 100, "log10_per_second": {"r²SCAN+rVV10": -6.4, "HSE06-D3(BJ)": -6.3, "rev-vdW-DF2": -5.3, "RPBE": null, "ωB97M-V": -9.5}, "spread_in_decades": 4.2}, {"celsius": 200, "log10_per_second": {"r²SCAN+rVV10": -2.3, "HSE06-D3(BJ)": -2.2, "rev-vdW-DF2": -1.4, "RPBE": null, "ωB97M-V": -4.7}, "spread_in_decades": 3.3}, {"celsius": 300, "log10_per_second": {"r²SCAN+rVV10": 0.4, "HSE06-D3(BJ)": 0.5, "rev-vdW-DF2": 1.2, "RPBE": null, "ωB97M-V": -1.6}, "spread_in_decades": 2.8}, {"celsius": 400, "log10_per_second": {"r²SCAN+rVV10": 2.3, "HSE06-D3(BJ)": 2.4, "rev-vdW-DF2": 2.9, "RPBE": null, "ωB97M-V": 0.6}, "spread_in_decades": 2.3}]}, {"of": "Backwards from the path's end over the saddle. The molecule can desorb instead, so this doesn't rank gases by how readily they react.", "rates": [{"celsius": 100, "log10_per_second": {"r²SCAN+rVV10": 10.8, "HSE06-D3(BJ)": 10.4, "rev-vdW-DF2": 10.7, "RPBE": null, "ωB97M-V": 9.3}, "spread_in_decades": 1.5}, {"celsius": 200, "log10_per_second": {"r²SCAN+rVV10": 11.2, "HSE06-D3(BJ)": 10.9, "rev-vdW-DF2": 11.1, "RPBE": null, "ωB97M-V": 10.1}, "spread_in_decades": 1.1}, {"celsius": 300, "log10_per_second": {"r²SCAN+rVV10": 11.5, "HSE06-D3(BJ)": 11.2, "rev-vdW-DF2": 11.4, "RPBE": null, "ωB97M-V": 10.5}, "spread_in_decades": 1.0}, {"celsius": 400, "log10_per_second": {"r²SCAN+rVV10": 11.7, "HSE06-D3(BJ)": 11.5, "rev-vdW-DF2": 11.7, "RPBE": null, "ωB97M-V": 10.9}, "spread_in_decades": 0.8}]}]}, "notes": ["A separate search over sites and conformers found no product of this equation alone that lies more than 0.05 eV below this path's."], "states": {"about": "All of these are r²SCAN+rVV10's, unless a key names another method. An atom's number is its place in the cell, and a bonded neighbour is any atom within about 1.3 times the sum of the covalent radii, which at a saddle can be a mere contact. Energies count from the surface before the step, with any arriving gas far away. An imaginary wavenumber is from DFT's curvature along a direction that the optimiser's model gave, so its size is a lower limit. Stiff vibrations are the harmonic ones above 1300 cm⁻¹, of the atoms around the reacting bonds alone. Bader's charges are left out where their basins were doubtful, and on a slab with covalent bonds between like atoms, where their signs can mislead. Löwdin's are on another scale, and are too positive by the electrons that their orbitals miss, as their mean shows. A slab's gap and edges are those of the whole thin slab at its k-points, surface states and underside included, so they aren't the material's own. Those points omit Γ, so they can overstate even the slab's gap, and serve only to compare states. Where a molecule has no bound empty level, its LUMO is a state of its box. The dipole is the whole cell's, and is positive where its positive end is on top.", "in_order": [{"state": "the surface before the step", "is": "a minimum", "lengths_Å": {"Ge50–H74": 1.54}, "stiff_vibrations_per_cm": [2048, 2056], "bonded_neighbours_Å": {"Ge50": "H74 1.54, Ge42 2.45, Ge47 2.45, Ge53 2.50", "H74": "Ge50 1.54"}, "loewdin_charges_e": {"Ge50": 0.1, "H74": -0.02, "mean of all atoms": 0.03}, "gap_eV": {"r²SCAN+rVV10": 1.39, "HSE06-D3(BJ)": 1.79}, "band_edges_from_the_vacuum_eV": {"r²SCAN+rVV10": {"highest_filled": -4.93, "lowest_empty": -3.54}, "HSE06-D3(BJ)": {"highest_filled": -5.11, "lowest_empty": -3.32}}, "dipole_e_Å": -0.01}, {"state": "the arriving gas", "is": "a molecule of HfCl₄", "lengths_Å": {"Hf81–Cl82": 2.3}, "bonded_neighbours_Å": {"Hf81": "Cl85 2.30, Cl82 2.30, Cl84 2.30, Cl83 2.30", "Cl82": "Hf81 2.30"}, "loewdin_charges_e": {"Hf81": 1.18, "Cl82": -0.25, "mean of all atoms": 0.04}, "homo_lumo_gap_eV": {"r²SCAN+rVV10": 5.88, "HSE06-D3(BJ)": 6.82}}, {"state": "the path's start", "is": "a minimum", "energy_eV": -0.56, "lengths_Å": {"H74–Cl82": 2.96, "Hf81–Ge50": 3.77, "Ge50–H74": 1.57, "Hf81–Cl82": 2.33}, "stiff_vibrations_per_cm": [1886, 2061], "bonded_neighbours_Å": {"Ge50": "H74 1.57, Ge47 2.44, Ge42 2.44, Ge53 2.50", "H74": "Ge50 1.57, Hf81 2.30", "Hf81": "H74 2.30, Cl85 2.31, Cl83 2.31, Cl82 2.33, Cl84 2.33", "Cl82": "Hf81 2.33"}, "loewdin_charges_e": {"Ge50": 0.14, "H74": -0.12, "Hf81": 1.13, "Cl82": -0.26, "mean of all atoms": 0.03}, "gap_eV": {"r²SCAN+rVV10": 1.39, "HSE06-D3(BJ)": 1.79}, "dipole_e_Å": -0.28, "other_bonds_since_the_reactants": "H74–Hf81 formed"}, {"state": "the saddle", "is": "a saddle", "energy_eV": 0.93, "lengths_Å": {"H74–Cl82": 1.41, "Hf81–Ge50": 2.79, "Ge50–H74": 2.07, "Hf81–Cl82": 2.71}, "angles_deg": {"Ge50–H74–Cl82": 160, "Hf81–Cl82–H74": 64, "H74–Ge50–Hf81": 58, "Cl82–Hf81–Ge50": 77}, "imaginary_wavenumber_per_cm": 239, "stiff_vibrations_per_cm": [1515, 2062], "bonded_neighbours_Å": {"Ge50": "Ge47 2.48, Ge42 2.49, Ge53 2.51, Hf81 2.79", "H74": "Cl82 1.41", "Hf81": "Cl85 2.32, Cl84 2.32, Cl83 2.32, Cl82 2.71, Ge50 2.79", "Cl82": "H74 1.41, Hf81 2.71"}, "loewdin_charges_e": {"Ge50": -0.25, "H74": 0.19, "Hf81": 1.09, "Cl82": -0.13, "mean of all atoms": 0.03}, "gap_eV": {"r²SCAN+rVV10": 1.37, "HSE06-D3(BJ)": 1.77}, "dipole_e_Å": -0.26}, {"state": "the path's end", "is": "a minimum", "energy_eV": 0.72, "lengths_Å": {"H74–Cl82": 1.33, "Hf81–Ge50": 2.69, "Ge50–H74": 3.66, "Hf81–Cl82": 2.84}, "stiff_vibrations_per_cm": [2053, 2261], "bonded_neighbours_Å": {"Ge50": "Ge42 2.46, Ge47 2.47, Ge53 2.52, Hf81 2.69", "H74": "Cl82 1.33", "Hf81": "Cl83 2.31, Cl85 2.33, Cl84 2.33, Cl82 2.84, Ge50 2.69", "Cl82": "H74 1.33, Hf81 2.84"}, "loewdin_charges_e": {"Ge50": -0.24, "H74": 0.25, "Hf81": 1.07, "Cl82": -0.08, "mean of all atoms": 0.03}, "gap_eV": {"r²SCAN+rVV10": 1.37, "HSE06-D3(BJ)": 1.76}, "dipole_e_Å": -0.19}, {"state": "the surface after the step", "is": "a minimum", "lengths_Å": {"Hf81–Ge50": 2.65}, "stiff_vibrations_per_cm": [2034], "bonded_neighbours_Å": {"Ge50": "Ge42 2.46, Ge47 2.46, Ge53 2.53, Hf81 2.65", "Hf81": "Cl85 2.30, Cl84 2.30, Cl83 2.31, Ge50 2.65"}, "loewdin_charges_e": {"Ge50": -0.25, "Hf81": 1.1, "mean of all atoms": 0.03}, "gap_eV": {"r²SCAN+rVV10": 1.34, "HSE06-D3(BJ)": 1.74}, "band_edges_from_the_vacuum_eV": {"r²SCAN+rVV10": {"highest_filled": -5.03, "lowest_empty": -3.69}, "HSE06-D3(BJ)": {"highest_filled": -5.2, "lowest_empty": -3.46}}, "dipole_e_Å": -0.08}, {"state": "the leaving gas", "is": "a molecule of HCl", "lengths_Å": {"H74–Cl82": 1.28}, "stiff_vibrations_per_cm": [2974], "bonded_neighbours_Å": {"H74": "Cl82 1.28", "Cl82": "H74 1.28"}, "loewdin_charges_e": {"H74": 0.28, "Cl82": -0.19, "mean of all atoms": 0.05}, "homo_lumo_gap_eV": {"r²SCAN+rVV10": 7.77, "HSE06-D3(BJ)": 8.29}}]}, "structures": {"about": "Positions in Å of the reacting groups and the atoms that hold them, with the vacuum along +z. The slab is periodic in its plane, so two bonded atoms may be printed a cell apart. The minima and saddles are r²SCAN+rVV10's.", "the path's start": "Ge42 7.13 6.97 14.00; Ge47 10.00 9.84 14.00; Ge50 9.03 7.93 15.19; Ge53 10.80 6.17 15.26; H74 8.66 8.31 16.67; Hf81 7.45 9.50 18.23; Cl82 5.73 8.42 17.09; Cl83 8.81 8.10 19.46; Cl84 8.55 11.22 17.12; Cl85 6.29 10.64 19.86", "the saddle": "Ge42 7.17 6.98 13.97; Ge47 9.97 9.81 14.03; Ge50 9.02 7.93 15.34; Ge53 10.78 6.15 15.26; H74 7.16 8.20 16.23; Hf81 8.75 8.84 17.96; Cl82 6.17 8.65 17.13; Cl83 11.05 8.65 18.19; Cl84 8.44 11.13 18.13; Cl85 8.09 7.46 19.71", "the path's end": "Ge42 7.19 7.01 13.97; Ge47 9.97 9.80 14.02; Ge50 8.99 7.97 15.35; Ge53 10.77 6.19 15.25; H74 5.83 7.05 16.96; Hf81 8.63 8.47 17.97; Cl82 5.89 8.34 17.26; Cl83 10.90 8.63 18.38; Cl84 7.93 10.63 18.48; Cl85 8.08 6.51 19.10"}, "run_times": ["search for the step's paths with the learned potential PET-MAD and D3(BJ) (85 atoms): 1,116 s on 16 vCPUs (AMD EPYC).", "first guesses at the step's saddles with the learned potential PET-MAD and D3(BJ) (85 atoms): 278 s on 16 vCPUs (AMD EPYC).", "searches for saddles and their ends with a learned potential, and not DFT, 3 runs (85 atoms): 9 to 72 s each on one shared H100.", "turning groups about their bonds, with no energies: 2 s on 4 vCPUs (AMD EPYC).", "relaxations with a learned potential, and not DFT, 2 runs (83 to 85 atoms): 17 to 24 s each on one shared H100.", "checks of the proposed structures with the learned potential PET-MAD and D3(BJ), 2 runs (85 atoms): 23 to 49 s each on 8 vCPUs (Intel Xeon).", "r²SCAN+rVV10 relaxation in our DFT code, with the learned potential PET-MAD choosing the steps, 9 runs (80 to 85 atoms): 43 to 135 s each on 16 vCPUs (AMD EPYC).", "r²SCAN+rVV10 single point in our DFT code, with a search for lower electronic states, 12 runs (80 to 85 atoms): 160 to 280 s each on 16 vCPUs (AMD EPYC, Intel Xeon).", "r²SCAN+rVV10 relaxation of a molecule in our DFT code, with the learned potential PET-MAD choosing the steps, 2 runs (2 to 5 atoms): 16 to 20 s each on 8 vCPUs (AMD EPYC).", "r²SCAN+rVV10 single point of a molecule in our DFT code, with a search for lower electronic states, 2 runs (2 to 5 atoms): 15 to 28 s each on 8 vCPUs (AMD EPYC).", "r²SCAN+rVV10 search for saddles and their ends in our DFT code, with the learned potential PET-MAD choosing the steps (85 atoms): 740 s on 16 vCPUs (AMD EPYC).", "search for the lowest product with the learned potential PET-MAD and D3(BJ) (85 atoms): 203 s on 16 vCPUs (AMD EPYC).", "rev-vdW-DF2 single point of a molecule in our DFT code, with a search for lower electronic states, 2 runs (2 to 5 atoms): 14 to 20 s each on 8 vCPUs (AMD EPYC).", "RPBE single point of a molecule in our DFT code, with a search for lower electronic states, 2 runs (2 to 5 atoms): 10 s each on 8 vCPUs (AMD EPYC).", "HSE06-D3(BJ) single point of a molecule in our DFT code, with a search for lower electronic states, 2 runs (2 to 5 atoms): 12 to 24 s each on 8 vCPUs (AMD EPYC).", "ωB97M-V single point of a molecule in our DFT code, with a search for lower electronic states, 2 runs (2 to 5 atoms): 39 to 48 s each on 8 vCPUs (AMD EPYC).", "rev-vdW-DF2 single point in our DFT code, with a search for lower electronic states (80 atoms): 61 s on 16 vCPUs (AMD EPYC).", "RPBE single point in our DFT code, with a search for lower electronic states (80 atoms): 61 s on 16 vCPUs (AMD EPYC).", "HSE06-D3(BJ) single point in our DFT code, with a search for lower electronic states (80 atoms): 19 s on one H200.", "ωB97M-V single point in our DFT code, with a search for lower electronic states (80 atoms): 48 s on one H200.", "rev-vdW-DF2 single points on 4 structures in our DFT code, with a search for lower electronic states (85 atoms): 325 s on 16 vCPUs (AMD EPYC).", "RPBE single points on 4 structures in our DFT code, with a search for lower electronic states (85 atoms): 323 s on 16 vCPUs (AMD EPYC).", "HSE06-D3(BJ) single points on 4 structures in our DFT code, with a search for lower electronic states (85 atoms): 89 s on one H200.", "ωB97M-V single points on 4 structures in our DFT code, with a search for lower electronic states (85 atoms): 243 s on one H200.", "r²SCAN+rVV10 force constants by finite differences in our DFT code, 5 runs (80 to 85 atoms): 410 to 1,300 s each on 16 vCPUs (AMD EPYC).", "r²SCAN+rVV10 force constants by finite differences in our DFT code, 2 runs (2 to 5 atoms): 26 to 83 s each on 8 vCPUs (AMD EPYC)."]}